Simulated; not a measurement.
{"formula": "BaY2CuO5", "space_group": "Pnma", "property": "the electronic and static permittivities, Born charges and optical vibrations at Γ", "method": {"name": "the dielectric response, starting from the crystal as relaxed in PBEsol", "program": "our DFT code", "run_in": "PBEsol", "as_run": ["Our DFT code calculated the response to a field and the vibrations at Γ by perturbation theory in PBEsol, for the relaxed crystal, in its magnetic order and averaged over that order's domains."], "by_quantity": ["birefringence: PBEsol, of the electrons alone, at long wavelengths; in size", "refractive index: PBEsol, of the electrons alone, at long wavelengths"], "in_general": "Perturbation theory gives the electronic permittivity and, except in most magnets, the Born charges. Where it can't take the ground state's functional, another stands in. Harmonic vibrations give the ions' part. Against measurements, r²SCAN's electronic permittivity was typically 5% off (HSE06's 2%), at worst 31% high or 66% low, and the top frequency 3%. Across 120 crystals, r²SCAN's static permittivity was typically 4% off below 20, and 21% above. Our DFT code gives the electrons' response and force constants. A repeat uses VASP. Our own scripts take slopes where runs give only forces or Berry phases, impose symmetry and sum rules, find the modes, and apply Gonze and Lee's formulas.", "caveats": ["In our tests r²SCAN's ε∞ was 7% above measurement in GaAs, but 29% in Cu₂O, whose band edge has d states."]}, "notes": ["Our DFT code calculated the response to a field and the vibrations at Γ by perturbation theory in PBEsol, for the relaxed crystal, in its magnetic order and averaged over that order's domains."], "caution": "Some of these results are doubtful; see the notes after them.", "structure": {"cell": {"a": 12.074, "b": 5.619, "c": 7.103}, "sites": [["Ba", "4c", 0.095, 0.25, 0.0687], ["Y", "4c", 0.2122, 0.25, 0.6143], ["Y", "4c", 0.4255, 0.25, 0.8968], ["Cu", "4c", 0.3396, 0.25, 0.284], ["O", "4c", 0.4003, 0.25, 0.5811], ["O", "8d", 0.067, 0.5067, 0.6648], ["O", "8d", 0.2276, 0.0042, 0.355]], "relaxed_in": "PBEsol", "starting_structure": "a measured one from the Crystallography Open Database"}, "values": {"electronic_permittivity": 6.84, "static_permittivity": 21.1, "refractive_index": 2.616, "birefringence": 0.58, "lowest_optical_vibration_at_Γ_in_cm⁻¹": 65, "highest_vibration_at_Γ_without_the_longitudinal_shift_in_cm⁻¹": 590, "highest_vibration_at_Γ_with_the_longitudinal_shift_in_cm⁻¹": 592}, "notes_on_the_results": {"notes": ["Electronic permittivity ε∞, with the ions held: 7.65 along a, 7.90 along b and 4.98 along c, with a mean of 6.84. Well below the gap and above the vibrations, the mean gives a refractive index of 2.616, and the birefringence is 0.580. In PBEsol, whose gaps are usually too narrow, the least direct gap is only 0.79 eV, so the index and the figures that follow from it may be too large. In our tests r²SCAN's ε∞ was 7% above measurement in GaAs, but 29% in Cu₂O, whose band edge has d states.", "Born charges in e, as means over directions, with their range over an element's sites: Ba +2.84, Y +3.68 to +4.13, Cu +1.45, O −2.63 to −2.35.", "Static permittivity, with the ions free and the cell held: 20.7 along a, 22.2 along b and 20.5 along c, with a mean of 21.1. Of the 14.3 that the ions add to the mean, 1.88 comes from the vibration at 301 cm⁻¹ (kinetic energy 71% O and 24% Y), 1.38 from that at 94 cm⁻¹ (57% Ba and 25% O) and 1.37 from that at 93 cm⁻¹ (78% Ba). The polar vibrations' mean frequency, weighted by what each adds and taken over inverse squares, is 155 cm⁻¹.", "Optical vibrations at Γ, without the longitudinal shift, run from 65 to 590 cm⁻¹, and number 105. The lowest one's kinetic energy is 80% Ba and 13% Y, and the highest one's 100% O. With the field that a long polar wave brings, the highest frequency in any direction is 592 cm⁻¹."], "on_the_method": {"caveats": ["In PBEsol, whose gaps are usually too narrow, the least direct gap is only 0.79 eV, so the index and the figures that follow from it may be too large."]}}, "run_times": {"this_calculation": ["Our DFT code, PBEsol DFPT Γ-point phonons, permittivity and Born charges with their ground state (72 atoms, 48 k-points, 144-point k-mesh for the field's response in a reduced basis, spin-polarised): 13 h on 32 vCPUs (AMD EPYC)."]}}